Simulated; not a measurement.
{"formula": "YNiF5", "space_group": "C2/c", "property": "magnetic ground state among collinear orders", "method": {"name": "r²SCAN+U (U = 2.4 eV on Ni)", "program": "dft", "known_error": "On oxides and halides with a U in our tests, it told rightly whether a magnet has a net moment or is an antiferromagnet in 158 of 184, missed measured ordered moments by 0.3 μB on average, and gave an order to 10 of 11 that really have none. Its competing phases and elements may have used one too. Put on one zero, their energies agreed within 0.13 meV per atom in nine of ten, but about one magnetic run in fifty ended in another state."}, "notes": ["The moments are spins alone, and a site's is that within a sphere whose radius is about 0.4 of its atom's shortest bond.", "In our tests on five chlorides and bromides, the gap in r²SCAN with a U was up to 1.5 eV too narrow. We have tested no fluoride, whose gap may be several eV too narrow."], "caution": "Some of these results are doubtful; see the notes after them.", "values": {"magnetic_order": "antiferromagnetic", "kind_of_order_is_decided_in_this_method": true, "net_moment_μB_per_formula_unit": 0.0, "site_moments_μB": {"Ni": [1.75, -1.75]}, "list_of_orders": [{"order": "the ground state's order (spins opposed in all of the Ni–Ni pairs at 3.76 Å, half at 5.55 Å and none at 6.54 Å)", "energy_meV_per_magnetic_atom": -8.2}, {"order": "spins opposed in all of the Ni–Ni pairs at 3.76 Å, half at 5.55 Å and all at 6.54 Å", "energy_meV_per_magnetic_atom": -8.1}, {"order": "spins opposed in half of the Ni–Ni pairs at 3.76 Å, 1/4 at 5.55 Å and none at 6.54 Å", "energy_meV_per_magnetic_atom": -4.1}, {"order": "spins opposed in half of the Ni–Ni pairs at 3.76 Å, 3/4 at 5.55 Å and none at 6.54 Å", "energy_meV_per_magnetic_atom": -4.1}, {"order": "parallel spins", "energy_meV_per_magnetic_atom": 0}]}, "structure": {"cell": {"a": 8.955, "b": 6.537, "c": 7.511, "beta": 114.64}, "sites": [["Y", "4e", 0, 0.4449, 0.25], ["Ni", "4a", 0, 0, 0], ["F", "4e", 0, 0.1017, 0.25], ["F", "8f", 0.0104, 0.3099, 0.9655], ["F", "8f", 0.2398, 0.026, 0.6242]], "relaxed_in": "r²SCAN+U (U = 2.4 eV on Ni)", "starting_structure": "a calculated one from the Alexandria database"}, "ground_state": {"method": "r²SCAN+U", "program": "dft", "energy_above_hull_meV_per_atom": 69}, "notes_on_the_results": {"notes": ["By their coarse meshes of k-points, the list's energies can be several meV off.", "Spins are opposed in all of the Ni–Ni pairs at 3.76 Å. The spins form alternating (001) layers, 3.4 Å apart. The pairs that F bridges at over 140° are Ni–F–Ni at 3.76 Å (141°), all opposed.", "This is the lowest state found from nine collinear starts. The list's distances and energies, per Ni, are from rougher runs with fewer k-points, on the structure relaxed from parallel spins. With the full k-points, and relaxed only where that promised a gain, this state lies 8.2 meV per Ni below parallel spins. Relaxing this order promised next to no gain, so its structure is the one to which the parallel start relaxed. The list leaves out further states, from −0.6 up."]}}